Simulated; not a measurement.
{"material": "amorphous C₈₀Si₂₀ at 3.013 g/cm³", "nominal_atomic_percent": {"C": 80.0, "Si": 20.0}, "how_its_cells_were_made": "Learned potentials (NEPs) cooled 6 melts of about 100 atoms (starting temperature 4400 to 4800 K) at 10 to 170 K/ps, at the stated density. Of several coolings of each, the amorphous one of lowest energy was annealed by the learned potential PET-MAD. The amorphous ones were 5 from NEP89. VASP, in r²SCAN+rVV10 without spin, then relaxed each glass's atoms at 0 K. Springs hindered gas molecules from forming while it was hot. The density is an input. So fast a quench leaves far more dangling bonds than a real film has, and the composition may really crystallise or unmix.", "remarks": ["Some of these results are doubtful; see the notes after them."], "cell": "Number 2 of 5. One cell's values scatter about the glass's.", "atoms_in_the_cell": {"C": 80, "Si": 20}, "structure": {"method": "A learned potential's quench, last relaxed in r²SCAN+rVV10 by our DFT code.", "cubic_cell_side_angstrom": 9.432, "positions_angstrom": {"C": [[7.99, 7.88, 5.8], [8.52, 9.34, 5.58], [3.77, 4.51, 6.26], [5.61, 8.75, 6.25], [1.09, 0.74, 9.22], [3.18, 3.9, 1.8], [3.91, 4.55, 3.04], [9.05, 6.0, 7.71], [2.25, 0.19, 3.51], [2.67, 2.38, 7.09], [5.1, 5.37, 2.31], [3.77, 1.38, 6.82], [9.28, 9.05, 1.62], [3.27, 1.92, 0.06], [6.53, 7.88, 5.52], [4.52, 6.78, 9.41], [4.51, 6.24, 7.94], [8.6, 0.6, 4.13], [8.02, 2.42, 2.43], [4.58, 5.57, 0.89], [6.85, 7.49, 1.24], [6.71, 0.53, 0.27], [7.3, 7.57, 8.29], [2.42, 7.03, 2.53], [0.27, 3.34, 0.74], [4.57, 9.08, 5.35], [5.57, 9.31, 7.55], [2.61, 2.89, 8.52], [3.43, 2.37, 1.55], [0.5, 9.01, 6.18], [5.15, 2.26, 3.32], [6.44, 4.52, 2.71], [8.99, 6.11, 9.29], [6.3, 1.76, 4.04], [6.7, 2.28, 5.31], [2.09, 6.59, 7.6], [4.33, 3.37, 4.02], [6.32, 8.74, 8.7], [6.56, 4.08, 7.19], [6.92, 3.65, 0.46], [0.3, 9.01, 8.72], [1.3, 6.57, 1.83], [2.55, 0.58, 0.01], [3.18, 7.54, 0.0], [4.85, 3.87, 5.37], [6.99, 5.19, 3.89], [6.01, 3.37, 5.96], [4.1, 4.75, 7.75], [5.54, 7.92, 0.4], [3.37, 6.66, 6.98], [5.94, 7.73, 4.19], [4.78, 1.89, 2.02], [0.42, 5.61, 2.52], [0.47, 0.97, 1.23], [7.08, 3.53, 1.96], [8.63, 2.46, 7.71], [3.25, 4.19, 8.75], [2.01, 6.94, 8.93], [8.91, 2.11, 1.2], [3.63, 0.62, 5.65], [5.29, 0.98, 0.82], [3.62, 4.6, 0.62], [0.06, 8.54, 7.49], [7.34, 1.0, 3.27], [3.33, 8.89, 0.25], [3.62, 5.97, 5.67], [8.0, 7.28, 0.16], [2.45, 3.7, 6.21], [4.72, 8.42, 4.12], [1.18, 4.42, 6.69], [4.59, 9.01, 1.03], [9.3, 8.17, 0.42], [8.42, 7.52, 7.28], [4.73, 1.0, 7.76], [2.59, 0.99, 4.76], [4.7, 1.74, 9.05], [1.02, 5.71, 7.16], [0.83, 6.87, 0.42], [0.64, 5.63, 4.07], [1.28, 2.85, 3.35]], "Si": [[0.5, 8.88, 3.33], [8.49, 4.69, 0.89], [1.92, 1.49, 2.3], [2.62, 5.85, 4.03], [8.61, 4.62, 4.74], [2.6, 2.84, 4.53], [6.41, 6.63, 2.82], [0.8, 2.54, 8.62], [0.17, 7.33, 4.88], [1.32, 4.05, 2.04], [9.09, 2.49, 4.0], [8.5, 4.25, 7.0], [8.24, 1.62, 6.15], [3.55, 8.51, 2.72], [7.66, 2.05, 9.23], [6.26, 6.05, 7.37], [5.54, 3.6, 8.71], [1.27, 1.27, 6.11], [7.44, 9.24, 1.81], [5.59, 5.9, 5.15]]}}, "density": {"method": "It's an input.", "g_per_cm3": 3.01}, "pressure": {"method": "The static pressure at that density, in r²SCAN+rVV10 by our DFT code.", "known_error": "It was within 1.5 GPa of VASP's in 19 films. It depends on the quench, and isn't a prediction of a deposited film's stress.", "gpa": 4.4}, "thermal_conductivity": {"method": "Calculated by the harmonic theory of Allen and Feldman, in r²SCAN+rVV10 without spin, by our plane-wave PAW DFT code. That relaxed the cell's atoms again at its volume, to 0.003 eV/Å, and found its force constants by perturbation theory, at 500 eV and the k-point (¼, ¼, ¼). They were interpolated to 4×4×4 wavevectors. The long-ranged forces of the Born charges are left out in this cell, where the filled and empty levels at that k-point, which may be a defect's, lie within 0.5 eV, and the levels there are smeared by 0.05 eV. A mode's diffusivity sums its couplings to the others by the heat flux, and we gave that sum's delta function a Gaussian's standard deviation of 2.4 meV, which is four spacings of the lower half of the modes. The modes have Bose–Einstein statistics, and the structure is frozen at every temperature. Anharmonicity, the long free paths of sound waves, any electrons' heat and a film's interfaces are left out.", "known_error": "It failed its check, and can read far too low. For 17 films of silicon nitride, silicon and carbon at room temperature, it gave a median 0.7 of the measured value, and 0.4 to 1.0 for eight in ten. It told them apart no better than one constant does. Hydrogenated silicon came out at a third of the measured value, and a bulk diamond-like carbon at under a tenth. Three carbon films read 0.8 to 1.5 at room temperature, and 0.4 to 0.9 at 100 K.", "cautions": ["Some of these results are doubtful; see the notes after them."], "at_300_k_w_per_m_k": 1.43, "along_x_y_and_z_at_300_k_w_per_m_k": [1.48, 1.21, 1.59], "by_temperature_w_per_m_k": {"100 K": 0.43, "150 K": 0.752, "200 K": 1.03, "250 K": 1.25, "300 K": 1.43, "400 K": 1.67, "500 K": 1.82, "600 K": 1.91}, "notes_on_the_results": {"cautions": ["In this cell, halving or doubling the Gaussian changes the value at 100 K by 24%."]}}, "notes_on_the_results": {"remarks": ["1 of the 6 melts ended with crystallites or stacked layers, and is left out."]}, "run_times": ["r²SCAN+rVV10 relaxation, perturbation theory and Allen–Feldman sums in our DFT code (100 atoms): 368 s on 16 vCPUs (AMD EPYC)."]}